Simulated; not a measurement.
{"formula": "FeRh12B6", "space_group": "Im-3", "property": "relaxed structure and formation energy", "method": {"name": "r²SCAN", "program": "dft", "known_error": "On magnetic metals in our tests, it missed measured formation enthalpies by 0.08 eV per atom and volumes by 2% on average. Its competing phases and elements may have used any of our builds. Put on one zero, their energies agreed within 0.13 meV per atom in nine of ten, but about one magnetic run in fifty ended in another state."}, "notes": ["A learned potential took the relaxation's first steps, and DFT finished it. No distortion of lower symmetry was looked for, except any that an order of spins or orbitals brings, so the crystal may be unstable against one.", "The hull is built from a list of measured and predicted phases of these elements, in the same method. Most of those were relaxed by a learned potential and then loosely by DFT, which in a few left the potential's cell as it was.", "In our tests the cohesive energies of 22 transition metals missed by 0.4 eV per atom on average, and a compound carries its elements' errors in proportion.", "The states at the Fermi level are averaged over about 0.1 eV.", "The formation energy is relative to ferromagnetic bcc Fe, fcc Rh and α-rhombohedral B.", "Our list of phases has no other structure of this formula, so none was compared.", "r²SCAN puts the magnetic metals Cr, Fe and Co too low in energy beside many of their compounds, so one that has been made can seem unstable, most of all where that element is among its competing phases. In our tests, the formation energies of CoSb, Co₂P, Zr₂Co, HfCo₂, FeGe, FeSi and Cr₃Si lay about 0.1 to 0.2 eV per atom above measured ones, but those of Pt's alloys with Cr or Fe (CrPt₃, FePt, FePt₃ and Fe₃Pt) lay about as far below.", "r²SCAN can give a metal moments that are too large, or that the real one lacks, and can choose the wrong order."], "structure": {"cell": {"a": 7.575}, "sites": [["Fe", "2a", 0, 0, 0], ["Rh", "24g", 0, 0.1815, 0.3073], ["B", "12e", 0.1196, 0, 0.5]], "relaxed_in": "r²SCAN", "before_relaxation": {"source": "a calculated one from the Alexandria database", "space_group": "Im-3", "cell": {"a": 7.638}, "sites": [["Fe", "2a", 0, 0, 0], ["Rh", "24g", 0, 0.1816, 0.3071], ["B", "12e", 0.1189, 0, 0.5]]}}, "values": {"formation_energy_eV_per_atom": -0.269, "energy_above_hull_meV_per_atom": 54, "cohesive_energy_eV_per_atom": 5.91, "band_gap_eV": 0.0, "states_at_fermi_level_per_eV_per_atom": 0.47, "unenhanced_sommerfeld_coefficient_mJ_per_K2_per_mol_of_atoms": 1.11, "density_g_per_cm3": 10.36, "volume_Å3_per_atom": 11.44, "magnetic_order": "ferromagnetic", "kind_of_order_is_decided_in_this_method": true, "net_moment_μB_per_formula_unit": 7.63, "dimensions_of_bonding": 3, "is_polar": false, "nearest_neighbours_Å": {"B–B": 1.81, "Rh–B": 2.1, "Fe–Rh": 2.7}, "neighbours": {"Fe": "12 Rh at 2.70 Å [icosahedron]", "Rh": "3 B (1 at 2.10 and 2 at 2.20 Å), 1 Fe at 2.70 Å and 10 Rh at 2.75 to 2.92 Å [1 more B at 2.80 Å]", "B": "1 B at 1.81 Å and 6 Rh (2 at 2.10 and 4 at 2.20 Å)"}, "lowest_mixture_of_other_formulas": [{"formula": "Rh2B", "space_group": "P2_1/m", "share_of_atoms": 0.632, "formation_energy_eV_per_atom": -0.316, "structure_is_from": "our own calculations"}, {"formula": "Rh3B2", "space_group": "P6_3/mmc", "share_of_atoms": 0.263, "formation_energy_eV_per_atom": -0.376, "structure_is_from": "our own calculations"}, {"formula": "FeRh", "space_group": "Pm-3m", "share_of_atoms": 0.105, "formation_energy_eV_per_atom": -0.235, "structure_is_from": "the Materials Project"}], "energy_above_that_mixture_meV_per_atom": 54}, "run_times": {"relaxation_and_ground_state": ["The learned potential PET-OMat, first guess at the structure, which DFT may not use (19 atoms): 12 s on 4 vCPUs (AMD EPYC).", "r²SCAN single point, 4 runs (19 atoms): from 14 s (6×6×6 k-mesh, light settings) to 63 s (6×6×6 k-mesh, spin-polarised, light settings) on 4 vCPUs (Intel Xeon), summing to 2.7 min.", "r²SCAN single point, 6 runs (spin-polarised): from 11 s (19 atoms, 256 k-points, light settings) to 1.8 min (76 atoms, 64 k-points, light settings) on 16 vCPUs (Intel Xeon), summing to 4.4 min.", "r²SCAN relaxation, 2 runs (spin-polarised, 5 steps): 13 s (19 atoms, 6×6×6 k-mesh) and 70 s (38 atoms, 96 k-points) on 16 vCPUs.", "r²SCAN single point with band energies (19 atoms, 8×8×8 k-mesh, bands at 57 k-points, spin-polarised): 36 s on 16 vCPUs (Intel Xeon).", "Together these used 1.9 vCPU-hours."]}}